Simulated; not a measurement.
{"formula": "TlAsSe2", "space_group": "P2_1/c", "property": "relaxed structure and ground state", "method": {"name": "BEEF-vdW", "program": "VASP 6.6.1", "in_general": "The crystal is relaxed with density functional theory in VASP, a plane-wave PAW code, using BEEF-vdW, a nonlocal van der Waals functional that was trained on molecules, solids and surfaces, with spin. DFT starts from a learned potential's guess (PET-MAD or PET-OMat) where that lies near the starting structure, and from the starting structure too where the guess goes far. A few collinear magnetic orders are tried wherever a moment survives, and the relaxation keeps the starting symmetry unless such an order lowers it. All this is at 0 K, for perfectly ordered crystals, without zero-point energy, spin–orbit coupling or a Hubbard U. VASP gives the energies, forces and stresses, and our own optimiser moves the atoms and the cell, with the stress corrected for the finite cutoff.", "caveats": ["Spin–orbit coupling, which is left out, may narrow this gap. In our tests on 202 insulators with thallium, pooled over methods from PBE and r²SCAN to hybrids and G₀W₀, it took 0.15 eV off the gap in the median, and up to 1.0."]}, "values": {"volume_Å3_per_atom": 32.17, "density_g_per_cm3": 5.64, "formation_energy_eV_per_atom": -0.268, "band_gap_eV": 1.29, "least_direct_gap_eV": 1.33, "magnetic_order": "none"}, "structure": {"cell": {"a": 6.565, "b": 25.274, "c": 13.182, "beta": 109.74}, "sites": [["Tl", "4e", 0.0758, 0.1777, 0.275], ["Tl", "4e", 0.1172, 0.5656, 0.6088], ["Tl", "4e", 0.157, 0.0834, 0.6256], ["Tl", "4e", 0.3281, 0.1686, 1.0052], ["As", "4e", 0.2019, 0.7198, 0.0019], ["As", "4e", 0.3271, 0.6904, 0.7497], ["As", "4e", 0.4121, 0.5451, 0.3476], ["As", "4e", 0.4313, 0.0503, 0.395], ["Se", "4e", -0.0387, 0.694, 0.747], ["Se", "4e", 0.1541, 0.6874, 0.4762], ["Se", "4e", 0.2223, 0.0559, 0.1614], ["Se", "4e", 0.2311, 0.5547, 0.1456], ["Se", "4e", 0.3651, 0.0481, 0.8674], ["Se", "4e", 0.3546, 0.544, 0.8947], ["Se", "4e", 0.4739, 0.1998, 0.5512], ["Se", "4e", 0.4034, 0.7177, 0.2046]], "relaxed_in": "BEEF-vdW", "starting_structure": "a measured one from the Crystallography Open Database", "before_relaxation": {"space_group": "P2_1/c", "cell": {"a": 6.243, "b": 23.633, "c": 12.356, "beta": 106.66}, "sites": [["Tl", "4e", 0.0498, 0.1782, 0.2779], ["Tl", "4e", 0.1452, 0.5642, 0.6038], ["Tl", "4e", 0.152, 0.0743, 0.6166], ["Tl", "4e", 0.3366, 0.1716, 0.9951], ["As", "4e", 0.2152, 0.7027, 0.0051], ["As", "4e", 0.3765, 0.6894, 0.7474], ["As", "4e", 0.4101, 0.554, 0.3598], ["As", "4e", 0.4202, 0.0562, 0.3914], ["Se", "4e", 0.0105, 0.6903, 0.7627], ["Se", "4e", 0.1473, 0.6957, 0.4812], ["Se", "4e", 0.2256, 0.065, 0.1639], ["Se", "4e", 0.2292, 0.5674, 0.1479], ["Se", "4e", 0.3398, 0.0442, 0.8714], ["Se", "4e", 0.345, 0.5416, 0.885], ["Se", "4e", 0.4364, 0.1938, 0.5487], ["Se", "4e", 0.4432, 0.7148, 0.2196]]}}, "measured": ["Measured at an unlisted temperature: a = 6.243 Å, b = 23.633 Å, c = 12.356 Å and β = 106.66° (Wacker and Kutoglu, Zeitschrift für Kristallographie - New Crystal Structures, 2003; COD 8100311). The relaxed volume is 17.9% larger. In the measured cell, the relaxed fractional coordinates put the farthest atom 0.41 Å from its measured place. One As atom's 4 nearest Se in the measured crystal lie at a mean of 2.56 Å, and in the relaxed one the same atoms lie at a mean of 2.62 Å. Either the calculation or the measurement may be at fault, since published coordinates are often much less sure than the cell."], "notes_on_the_results": {"notes": ["Relaxed TlAsSe₂: space group P2_1/c, 64 atoms in the primitive cell, 32.17 Å³ per atom, 5.64 g/cm³", "Neighbours: Tl1 and Tl3 have 6 Se at 3.14 to 3.74 Å [1 more Se at 3.92 to 4.03 Å]. Tl2 has 6 Se at 3.17 to 3.60 Å [1 more Se at 4.02 Å]. Tl4 has 7 Se at 3.29 to 3.84 Å and 1 Tl at 3.82 Å. As1, As2 and As3 have 3 Se at 2.38 to 2.55 Å [AsSe₃ trigonal pyramid]. As4 has 4 Se at 2.44 to 2.92 Å. Se1 has 1 As at 2.39 Å and 3 Tl (1 at 3.26, 1 at 3.29 and 1 at 3.48 Å). Se2 and Se5 have 1 As at 2.38 to 2.40 Å and 4 Tl at 3.14 to 3.60 Å. Se3 has 2 As at 2.46 and 2.92 Å and 4 Tl at 3.17 to 3.72 Å. Se4 and Se7 have 2 As at 2.45 to 2.53 Å (95 to 97° apart) and 2 Tl at 3.46 to 3.74 Å. Se6 and Se8 have 2 As at 2.44 to 2.66 Å (91 to 99° apart) and 3 Tl at 3.40 to 3.84 Å. The shortest Tl–As distance is 3.68 Å.", "DFT ends in this structure both from the starting structure and from a learned potential's guess.", "Formation energy: −0.268 eV per atom, from hcp Tl (space group P6_3/mmc), grey As (space group R-3m) and trigonal Se (space group P3_121).", "Magnetism: no moments survive from a start with parallel spins.", "Band gap (BEEF-vdW): 1.29 eV, indirect, from the zone-boundary point k = (0.5, 0, 0) to Γ. The least direct gap is 1.33 eV, at the zone-boundary point k = (0.5, 0.5, 0). Spin–orbit coupling, which is left out, may narrow this gap. In our tests on 202 insulators with thallium, pooled over methods from PBE and r²SCAN to hybrids and G₀W₀, it took 0.15 eV off the gap in the median, and up to 1.0. Here k is in the reciprocal axes of the conventional cell."]}, "run_times": {"this_calculation": ["The learned potential PET-MAD, first guess at the structure, which DFT may not use (64 atoms): 17 s on 4 vCPUs (Intel Xeon).", "VASP, BEEF-vdW single point, 2 runs (64 atoms, 6 k-points, spin-polarised, light settings): 15 to 20 min each on 32 vCPUs (Intel Xeon).", "The learned potential PET-OMat, finite-difference Hessian to precondition DFT's relaxation, 4 runs (64 atoms): 22 to 26 s each on 4 vCPUs (AMD EPYC), summing to 95 s.", "VASP, BEEF-vdW relaxation, 4 runs (64 atoms): from 32 min (4 k-points, 3 steps) to 2.8 h (6 k-points, 11 steps) on 32 vCPUs (AMD EPYC), summing to 6.7 h.", "VASP, BEEF-vdW single point with band energies (64 atoms, 8 k-points, bands at 92 k-points): 3.9 h on 32 vCPUs (AMD EPYC).", "Together these used 360 vCPU-hours."]}}